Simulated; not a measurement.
{"property": "binding energies and charge levels of a defect pair", "host": "rhombohedral LaAlO₃", "formula": "LaAlO3", "space_group": "R-3c", "defect": "Mg on a site of Al next to N on a site of O", "symbol": "Mg_Al–N_O", "method": "The defects' values and the gaps are calculated by DFT, and not measured. The main ones are the hybrid HSE06's, with PBE0's and r²SCAN's beside them where those were obtained. The program is the DFT code, a plane-wave PAW code, at 420 eV, with one mean-value k-point in each supercell. In every functional the cell is held at r²SCAN's lattice, and the host's sites and the distances between them are r²SCAN's. At each charge r²SCAN relaxed many starts in the small cell (sites, bonds made or broken, spins and random moves), and the best of those in the main cell. HSE06 then relaxed the best few at the charges that might be stable, with further starts where a carrier might settle on one atom. PBE0, whose gap is wider, relaxed HSE06's lowest states again. Charged cells have Kumagai and Oba's correction (Phys. Rev. B 89, 195205), by our own code, with the static permittivity. Band edges are the perfect crystal's in the same functional, a hybrid's from a coarse mesh plus r²SCAN's change to a fine one, and they aren't shifted to the measured gap. A state of the pair counts only if its parts' own sites are within 1.33 times the shortest distance between such sites, or a guest that has left its site is itself that near. A charge that had seemed stable with them further apart had a second search, for nearest pairs alone. Some of the pair's states weren't run in PBE0 or the large cell. A hybrid's band edges have the atoms where its own relaxed perfect supercell has them. As a check of the size, r²SCAN's lowest structures were relaxed again in the large cell. There is no spin–orbit coupling, dispersion term or vibrational energy. Each run's spin is collinear and fixed. Open shells with no net spin were tried only on dangling bonds in a covalent crystal, or where some moments had turned over by themselves. Holes on separate anions were mostly tried only with parallel spins, so their net spin is undecided.", "known_error": "Against 60 measured levels of pairs, most of them in Si and none a deep one in an oxide, this method's HSE06 missed by 0.09 eV on average and by at most 0.42, so close levels or spins may be in the wrong order, and 14 of the 60 came out metastable or at or beyond a band's edge. Against 18 measured binding energies HSE06 missed by 0.21 eV on average and by at most 0.74, nearly always binding too strongly. Other functionals' values weren't checked against measurements. Levels in wide-gap oxides and nitrides are probably less sure, since they move with the share of exact exchange. The large cell moved about 95% of r²SCAN's levels and bindings by 0.09 eV or less, though it tends to move a layered host's further. Searching 61 defects again, with three times the random moves, found a lower state in HSE06 for 5 of them, by 0.2 to 0.5 eV, and at 7 of 183 stable charges.", "definitions": "The two parts are nearest neighbours of their kinds of site, and an interstitial lies beside its partner or on an atom beside it. A binding energy is the separate parts' energy less the pair's, so it's positive where they attract. At a fixed charge the parts share it in the cheapest way that their counted states allow, which may leave a hole (h⁺) or an electron (e⁻) to the crystal. At a given Fermi level each has its own stable charge, and electrons come and go at that level. A neutral defect is the lowest of its neutral state and its charged ones with their carriers given to the crystal, at the band's edge or self-trapped. Each charge has the lowest sites, shape and spin that were found for it, so a level may join states on unlike sites. Levels are thermodynamic. Stable charges, structures and unlabelled values are HSE06's. A level at or just beyond an edge is of a localised state, and may lie inside the real gap, above all where HSE06's is too narrow. Another functional's values are for the same charges, from its own valence band, and may lie outside its own gap. They're left out where no such state was obtained in it, or its lowest isn't counted. A state isn't counted if a carrier has over 30% of its weight spread on the far half of the atoms, so shallow, hydrogen-like levels are missing, and such a donor or acceptor shows as charged across the gap. Nor is one in which the host breaks down at an extreme charge, by joining its anions with more holes than the parts bring or by further atoms leaving their sites, though most that have a milder charge's shape do count, as do most pairs with v_O at +2. Such states weren't searched in full. Where a note says that a state is so much lower as another defect, with its parts further apart or in a distorted cell, that is before any charge correction. A state's energy is its cell's less the perfect cell's, with its electrons exchanged at the valence band's top and no reservoir for its atoms. Its nearest atoms are in Å from its middle. An atom's moment is the spin in its share of the cell, which can be a neighbour's dangling bond's. A small v is a vacancy.", "notes_with_values_in_HSE06_unless_they_name_another_method": ["Some of these results are doubtful; see the notes after them."], "band_gap_eV": {"HSE06": 5.46, "PBE0": 6.2, "r2SCAN": 4.4}, "binding_energies": {"at_fixed_charge": [{"reaction": "Mg_Al(0) + N_O(+4) → Mg_Al–N_O(+4)", "binding_eV": {"HSE06": 1.21, "PBE0": 1.2}}, {"reaction": "Mg_Al(-1) + N_O(+4) → Mg_Al–N_O(+3)", "binding_eV": {"HSE06": 1.36, "PBE0": 1.36, "r2SCAN": 1.05}}, {"reaction": "Mg_Al(-1) + N_O(+3) → Mg_Al–N_O(+2)", "binding_eV": {"HSE06": 0.61, "PBE0": 0.61, "r2SCAN": 0.62, "r2SCAN_in_the_large_cell": 0.62}}, {"reaction": "Mg_Al(-1) + N_O(+2) → Mg_Al–N_O(+1)", "binding_eV": {"HSE06": 0.38, "r2SCAN": 0.41}}, {"reaction": "Mg_Al(-1) + N_O(0) → Mg_Al–N_O(-1)", "binding_eV": {"HSE06": -0.19, "PBE0": -0.19, "r2SCAN": -0.2, "r2SCAN_in_the_large_cell": -0.2}}, {"reaction": "Mg_Al(-1) + N_O(-1) → Mg_Al–N_O(-2)", "binding_eV": {"HSE06": -0.48, "PBE0": -0.48, "r2SCAN": -0.46, "r2SCAN_in_the_large_cell": -0.47}}], "by_fermi_level_in_HSE06": [{"fermi_level": "the valence band's top", "reaction": "Mg_Al(+2) + N_O(+4) + 2 e⁻ → Mg_Al–N_O(+4)", "binding_eV": {"HSE06": 0.87}}, {"fermi_level": "mid-gap", "reaction": "Mg_Al(-1) + N_O(-1) → Mg_Al–N_O(-2)", "binding_eV": {"HSE06": -0.48}}, {"fermi_level": "the conduction band's bottom", "reaction": "Mg_Al(-1) + N_O(-1) → Mg_Al–N_O(-2)", "binding_eV": {"HSE06": -0.48}}], "between_neutral_defects_in_HSE06": {"binding_eV": {"HSE06": 1.13}, "with_their_carriers_in_the_crystal": []}, "further_apart_in_r2SCAN": {"charge": -2, "about": "Some pairings beyond nearest neighbours, on the nearest pair's kinds of site, each relaxed once at its spin, with no search. A negative energy means that it's bound more strongly.", "pairings": [{"sites_apart_Å": 4.14, "energy_above_the_nearest_pair_eV": {"r2SCAN": -0.35}}, {"sites_apart_Å": 4.14, "energy_above_the_nearest_pair_eV": {"r2SCAN": -0.34}}, {"sites_apart_Å": 4.34, "energy_above_the_nearest_pair_eV": {"r2SCAN": -0.33}}, {"sites_apart_Å": 4.35, "energy_above_the_nearest_pair_eV": {"r2SCAN": -0.33}}]}}, "stable_charges_in_HSE06": [4, 3, 2, 1, -1, -2], "charge_transition_levels": [{"transition": "(+4/+3)", "above_valence_band_eV": {"HSE06": 0.14, "PBE0": 0.5, "r2SCAN": -0.34, "r2SCAN_in_the_large_cell": -0.26}, "below_conduction_band_in_HSE06_eV": 5.32}, {"transition": "(+3/+2)", "above_valence_band_eV": {"HSE06": 1.25, "PBE0": 1.62, "r2SCAN": 0.48, "r2SCAN_in_the_large_cell": 0.44}, "below_conduction_band_in_HSE06_eV": 4.22}, {"transition": "(+2/+1)", "above_valence_band_eV": {"HSE06": 1.58, "r2SCAN": 0.57}, "below_conduction_band_in_HSE06_eV": 3.89}, {"transition": "(+1/-1)", "above_valence_band_eV": {"HSE06": 1.61, "r2SCAN": 0.74}, "below_conduction_band_in_HSE06_eV": 3.86}, {"transition": "(-1/-2)", "above_valence_band_eV": {"HSE06": 2.24, "PBE0": 2.63, "r2SCAN": 1.53, "r2SCAN_in_the_large_cell": 1.53}, "below_conduction_band_in_HSE06_eV": 3.22}], "levels_of_metastable_charges_between": [{"transition": "(+1/0)", "above_valence_band_eV": {"HSE06": 1.6, "r2SCAN": 0.62}, "below_conduction_band_in_HSE06_eV": 3.86}, {"transition": "(0/-1)", "above_valence_band_eV": {"HSE06": 1.61, "r2SCAN": 0.86}, "below_conduction_band_in_HSE06_eV": 3.85}], "parts_alone": {"Mg_Al": {"stable_charges_in_HSE06": [2, 1, 0, -1], "charge_transition_levels": [{"transition": "(+2/+1)", "above_valence_band_eV": {"HSE06": 0.13, "PBE0": 0.5}, "below_conduction_band_in_HSE06_eV": 5.34}, {"transition": "(+1/0)", "above_valence_band_eV": {"HSE06": 0.21, "PBE0": 0.58}, "below_conduction_band_in_HSE06_eV": 5.25}, {"transition": "(0/-1)", "above_valence_band_eV": {"HSE06": 0.3, "PBE0": 0.67}, "below_conduction_band_in_HSE06_eV": 5.17}]}, "N_O": {"stable_charges_in_HSE06": [4, 3, 0, -1], "charge_transition_levels": [{"transition": "(+4/+3)", "above_valence_band_eV": {"HSE06": 0.5, "PBE0": 0.88, "r2SCAN": 0.05}, "below_conduction_band_in_HSE06_eV": 4.97}, {"transition": "(+3/0)", "above_valence_band_eV": {"HSE06": 1.33, "PBE0": 1.71, "r2SCAN": 0.42, "r2SCAN_in_the_large_cell": 0.46}, "below_conduction_band_in_HSE06_eV": 4.13}, {"transition": "(0/-1)", "above_valence_band_eV": {"HSE06": 1.95, "PBE0": 2.34, "r2SCAN": 1.26, "r2SCAN_in_the_large_cell": 1.26}, "below_conduction_band_in_HSE06_eV": 3.52}], "levels_of_metastable_charges_between": [{"transition": "(+3/+2)", "above_valence_band_eV": {"HSE06": 1.35, "PBE0": 1.72, "r2SCAN": 0.37, "r2SCAN_in_the_large_cell": 0.42}, "below_conduction_band_in_HSE06_eV": 4.12}, {"transition": "(+2/+1)", "above_valence_band_eV": {"HSE06": 1.39, "PBE0": 1.76, "r2SCAN": 0.25, "r2SCAN_in_the_large_cell": 0.31}, "below_conduction_band_in_HSE06_eV": 4.08}, {"transition": "(+1/0)", "above_valence_band_eV": {"HSE06": 1.26, "PBE0": 1.64, "r2SCAN": 0.63, "r2SCAN_in_the_large_cell": 0.63}, "below_conduction_band_in_HSE06_eV": 4.21}]}}, "states": [{"method": "HSE06", "charge": 6, "stable_for_fermi_levels_eV": null, "net_spin_μB": 0, "structure": "One Mg lies on a 6-fold site of Al, with 5 O at 1.90 to 2.27 Å and 1 N at 2.53 Å. One N lies between the sites, with 2 O at 1.25 Å, 2 La at 2.48 Å and 1 Mg at 2.53 Å. A 6-fold site of O is empty, 1.83 Å from the Mg and 4.16 Å from the N. Those two atoms are 2.53 Å apart. Of the host's other atoms, these have drawn together: O–O from 2.70 to 1.48 Å. Of the host's other atoms, these have drawn apart: O–La from 2.52 to 3.50 Å and O–La from 2.68 to 3.50 Å.", "energy_eV": {"HSE06": -1200.747}, "of_which_Kumagai_Oba_correction_eV": 2.43}, {"method": "HSE06", "charge": 5, "stable_for_fermi_levels_eV": null, "net_spin_μB": 1, "structure": "One Mg lies on a 6-fold site of Al, with 5 O at 1.91 to 2.34 Å and 1 N at 2.32 Å. One N lies between the sites, with 2 O at 1.33 to 1.34 Å, 1 Mg at 2.32 Å and 2 La at 2.45 Å. A 6-fold site of O is empty, 1.90 Å from the Mg and 4.03 Å from the N. Those two atoms are 2.32 Å apart. Of the host's other atoms, these have drawn together: O–O from 2.70 to 1.48 Å. Of the host's other atoms, these have drawn apart: O–La from 2.52 to 3.52 Å and O–La from 2.68 to 3.51 Å. Its largest moments, in μB, are 0.51 on N, 0.19 on O and 0.18 on O.", "energy_eV": {"HSE06": -1200.851}, "of_which_Kumagai_Oba_correction_eV": 1.645}, {"method": "HSE06", "charge": 4, "stable_for_fermi_levels_eV": [0.0, 0.14], "net_spin_μB": 0, "structure": "One Mg lies on a 6-fold site of Al, with 5 O at 1.88 to 2.15 Å. One N lies between the sites, with 2 O at 1.25 to 1.26 Å and 2 La at 2.46 to 2.47 Å. A 6-fold site of O is empty, 2.02 Å from the Mg and 2.07 Å from the N. Those two atoms are 2.61 Å apart.", "energy_eV": {"HSE06": -1201.112}, "of_which_Kumagai_Oba_correction_eV": 1.167, "nearest_atoms": ["Mg 0.77 -1.15 0.20", "N -0.21 1.23 0.68", "O 0.69 0.68 1.34", "O -0.51 2.36 1.15", "O 2.05 -1.97 1.31", "O 0.46 -2.48 -1.11", "O 1.97 -0.07 -0.91", "O -0.84 -1.58 1.24", "Al -2.12 0.64 -2.07", "Al 0.85 2.23 2.65", "La -2.37 0.36 1.49", "La 0.98 2.30 -1.21", "O -1.73 -1.03 -2.84", "O -0.60 1.33 -2.94", "O -3.15 -0.27 -0.79", "O -2.16 2.17 -1.00", "La 0.76 -1.03 -3.14", "O 1.96 2.89 1.28", "O -0.56 1.28 3.46", "La -2.01 -2.62 -0.89", "Al -2.09 3.69 0.10", "La 0.72 -4.12 1.31", "La 3.41 -2.56 -0.87", "La 0.72 -1.08 3.61", "La 3.55 0.54 1.31", "O -0.57 4.31 -0.83"], "next_state_found": {"method": "HSE06", "higher_by_eV": {"HSE06": 0.39}, "net_spin_μB": 0, "structure": "One Mg lies on a 6-fold site of Al, with 5 O at 1.86 to 2.05 Å and 1 N at 2.17 Å. One N lies between the sites, with 2 O at 1.25 to 1.26 Å, 1 Mg at 2.17 Å and 2 La at 2.61 to 2.62 Å. A 6-fold site of O is empty, 2.07 Å from the Mg and 1.02 Å from the N. Those two atoms are 2.17 Å apart. Of the host's other atoms, these have drawn apart: O–Al from 1.90 to 2.69 Å."}}, {"method": "HSE06", "charge": 3, "stable_for_fermi_levels_eV": [0.14, 1.25], "net_spin_μB": 1, "structure": "One Mg lies on a 6-fold site of Al, with 5 O at 1.89 to 2.12 Å and 1 N at 2.41 Å. One N lies between the sites, with 2 O at 1.32 to 1.35 Å, 1 Mg at 2.41 Å and 2 La at 2.44 Å. A 6-fold site of O is empty, 2.01 Å from the Mg and 1.98 Å from the N. Those two atoms are 2.41 Å apart. Its largest moments, in μB, are 0.51 on N, 0.20 on O and 0.17 on O.", "energy_eV": {"HSE06": -1200.969}, "of_which_Kumagai_Oba_correction_eV": 0.639, "nearest_atoms": ["Mg 0.74 -1.08 0.22", "N -0.15 1.12 0.66", "O 0.81 0.65 1.44", "O -0.51 2.33 1.13", "O 2.04 -1.98 1.26", "O 0.41 -2.43 -1.10", "O 1.96 -0.08 -0.95", "O -0.85 -1.57 1.27", "Al -2.15 0.67 -2.07", "Al 0.79 2.24 2.60", "La 0.91 2.34 -1.16", "La -2.34 0.44 1.48", "O -1.75 -0.99 -2.85", "O -0.63 1.37 -2.93", "O -3.18 -0.24 -0.80", "O -2.20 2.19 -1.00", "La 0.73 -0.98 -3.13", "O -0.60 1.31 3.51", "O 1.98 2.98 1.32", "La -2.04 -2.58 -0.88", "La 0.68 -4.07 1.30", "La 3.36 -2.50 -0.88", "Al -2.10 3.70 0.11", "La 0.66 -1.02 3.59", "La 3.49 0.60 1.30"], "next_state_found": {"method": "HSE06", "higher_by_eV": {"HSE06": 0.43}, "net_spin_μB": 1, "structure": "One N lies between the sites, with 2 O at 1.32 to 1.35 Å, 1 Mg at 2.00 Å and 2 La at 2.41 to 2.73 Å. One Mg lies 0.52 Å from a 6-fold site of Al, with 5 O at 1.81 to 2.29 Å and 1 N at 2.00 Å. A 6-fold site of O is empty, 1.54 Å from the N and 2.26 Å from the Mg. Those two atoms are 2.00 Å apart. Of the host's other atoms, these have drawn apart: Al–O from 1.90 to 2.62 Å. Its largest moments, in μB, are 0.53 on N, 0.18 on O and 0.17 on O."}}, {"method": "HSE06", "charge": 2, "stable_for_fermi_levels_eV": [1.25, 1.58], "net_spin_μB": 0, "structure": "One Mg lies on a 6-fold site of Al, with 5 O at 1.93 to 1.99 Å. One N lies between the sites, with 2 O at 1.43 to 1.47 Å, 1 Al at 1.84 Å and 2 La at 2.42 to 2.66 Å. A 6-fold site of O is empty, 1.98 Å from the Mg and 1.34 Å from the N. Those two atoms are 3.10 Å apart. Of the host's other atoms, these have drawn apart: O–Al from 1.90 to 2.57 Å.", "energy_eV": {"HSE06": -1199.723}, "of_which_Kumagai_Oba_correction_eV": 0.271, "nearest_atoms": ["Mg 1.14 0.38 -1.16", "N -0.79 -0.10 1.21", "O -1.81 0.42 2.07", "O -0.29 -1.30 1.90", "Al -1.95 -1.49 0.87", "O 2.57 0.97 -2.32", "O 2.31 -0.63 0.06", "O -0.34 1.27 -2.12", "O 1.26 1.96 0.02", "O 0.75 -1.30 -2.16", "La 1.31 0.50 2.24", "O -1.31 -2.75 -0.13", "La -1.63 2.06 -0.09", "O -3.10 -0.67 -0.15", "La -1.67 -1.21 -2.37", "O -0.21 2.59 2.15", "La 1.18 -2.80 -0.08", "Al -1.57 1.99 3.27", "O -2.89 -2.22 2.12", "La 3.76 1.91 -0.09", "La 1.06 3.44 -2.22", "La 1.08 0.36 -4.40", "La 3.77 -1.19 -2.24", "O -0.32 0.97 4.28", "La -1.62 -1.17 4.39"], "next_state_found": {"method": "HSE06", "higher_by_eV": {"HSE06": 0.03}, "net_spin_μB": 0, "structure": "One N lies between the sites, with 2 O at 1.43 to 1.47 Å, 1 Al at 1.83 Å and 2 La at 2.42 to 2.67 Å. One Mg lies on a 6-fold site of Al, with 5 O at 1.93 to 1.99 Å. A 6-fold site of O is empty, 1.36 Å from the N and 1.98 Å from the Mg. Those two atoms are 3.16 Å apart. Of the host's other atoms, these have drawn apart: O–Al from 1.90 to 2.54 Å."}}, {"method": "HSE06", "charge": 1, "stable_for_fermi_levels_eV": [1.58, 1.6], "net_spin_μB": 1, "structure": "One Mg lies on a 6-fold site of Al, with 5 O at 1.97 to 2.01 Å and 1 N at 2.23 Å. One N lies 0.51 Å from a 6-fold site of O, with 1 O at 1.40 Å, 1 Al at 1.91 Å, 1 Mg at 2.23 Å and 3 La at 2.53 to 2.84 Å. Those two atoms are 2.23 Å apart. Of the host's other atoms, these have drawn apart: O–Al from 1.90 to 2.68 Å. Its largest moments, in μB, are 0.69 on N and 0.16 on O.", "energy_eV": {"HSE06": -1198.146}, "of_which_Kumagai_Oba_correction_eV": 0.067, "nearest_atoms": ["Mg 0.70 0.41 -0.77", "N -0.70 -0.41 0.77", "O -0.52 -1.27 1.86", "Al -2.34 -1.19 1.34", "O 2.11 1.04 -1.98", "O 2.01 -0.62 0.30", "O 0.90 2.03 0.36", "O -0.77 1.34 -1.76", "O 0.35 -1.23 -1.88", "O -2.37 0.41 2.44", "La 0.82 0.59 2.54", "O -1.91 -2.71 0.30", "La 0.72 -2.77 0.21", "La -2.08 2.03 0.31", "O -3.55 -0.57 0.22", "La -2.08 -1.17 -1.96", "La 3.34 1.94 0.26", "La 3.32 -1.13 -1.88", "La 0.62 3.47 -1.87", "La 0.64 0.41 -4.04", "O -0.67 2.60 2.45"], "next_state_found": {"method": "HSE06", "higher_by_eV": {"HSE06": 1.22}, "net_spin_μB": 3, "structure": "One N lies on a 6-fold site of O, with 1 Al at 2.01 Å, 1 Mg at 2.11 Å, 4 O at 2.54 to 2.61 Å and 3 La at 2.70 to 2.79 Å. One Mg lies on a 6-fold site of Al, with 5 O at 1.90 to 1.99 Å and 1 N at 2.11 Å. Those two atoms are 2.11 Å apart. Its largest moments, in μB, are 1.96 on N, 0.14 on O, 0.13 on O, 0.13 on O and 0.13 on O."}}, {"method": "HSE06", "charge": 0, "stable_for_fermi_levels_eV": null, "net_spin_μB": 0, "structure": "One Mg lies on a 6-fold site of Al, with 5 O at 1.98 to 2.01 Å and 1 N at 2.15 Å. One N lies 0.50 Å from a 6-fold site of O, with 1 O at 1.57 Å, 1 Al at 1.88 Å, 1 Mg at 2.15 Å and 3 La at 2.48 to 2.83 Å. Those two atoms are 2.15 Å apart. Of the host's other atoms, these have drawn apart: O–Al from 1.90 to 2.51 Å.", "energy_eV": {"HSE06": -1196.545}, "of_which_Kumagai_Oba_correction_eV": 0}, {"method": "HSE06", "charge": -1, "stable_for_fermi_levels_eV": [1.61, 2.24], "net_spin_μB": 1, "structure": "One Mg lies on a 6-fold site of Al, with 5 O at 1.98 to 2.02 Å and 1 N at 2.05 Å. One N lies on a 6-fold site of O, with 1 Al at 1.89 Å, 1 Mg at 2.05 Å and 3 La at 2.47 to 2.70 Å. Those two atoms are 2.05 Å apart. Its largest moments, in μB, are 0.79 on N.", "energy_eV": {"HSE06": -1194.934}, "of_which_Kumagai_Oba_correction_eV": 0.052, "nearest_atoms": ["Mg -0.67 -0.51 0.59", "N 0.67 0.51 -0.59", "Al 2.13 1.07 -1.64", "O -1.90 -1.53 1.75", "O -2.19 0.11 -0.53", "O 0.93 -1.10 1.66", "O -0.88 1.11 1.76", "O -0.42 -2.14 -0.56", "La -0.64 2.60 -0.47", "O 0.85 1.98 -2.72", "La -0.59 -0.51 -2.66", "O 3.32 0.10 -0.51", "La 2.06 1.06 1.65", "O 1.94 -0.51 -2.75", "O 2.34 2.67 -0.57", "La 2.04 -2.06 -0.52", "La -0.62 -0.49 3.81", "La -3.30 1.04 1.66", "La -3.29 -2.05 -0.51", "La -0.62 -3.59 1.65", "O -1.85 1.66 -2.68", "O 0.83 3.20 1.66"]}, {"method": "HSE06", "charge": -2, "stable_for_fermi_levels_eV": [2.24, 5.46], "net_spin_μB": 0, "structure": "One N lies on a 6-fold site of O, with 1 Al at 1.86 Å, 1 Mg at 2.02 Å and 4 La at 2.40 to 2.78 Å. One Mg lies on a 6-fold site of Al, with 5 O at 2.00 to 2.02 Å and 1 N at 2.02 Å. Those two atoms are 2.02 Å apart.", "energy_eV": {"HSE06": -1192.696}, "of_which_Kumagai_Oba_correction_eV": 0.231, "nearest_atoms": ["N 0.66 0.49 -0.58", "Mg -0.66 -0.49 0.58", "Al 2.06 1.09 -1.65", "O -1.95 -1.50 1.72", "O -0.91 1.12 1.75", "O -2.22 0.11 -0.55", "O 0.84 -1.14 1.76", "O -0.46 -2.16 -0.54", "La -0.60 2.53 -0.52", "La -0.59 -0.46 -2.60", "La 1.98 1.02 1.56", "O 1.92 -0.48 -2.79", "O 0.86 2.06 -2.81", "O 3.37 0.14 -0.57", "O 2.31 2.69 -0.58", "La 1.98 -1.95 -0.52", "La -0.64 -0.49 3.80", "La -0.64 -3.56 1.64", "La -3.32 1.06 1.64", "La -3.31 -2.04 -0.52", "O -1.87 1.68 -2.71", "O 0.80 3.22 1.64"]}], "search": {"charges_tried": [-4, -3, -2, -1, 0, 1, 2, 3, 4, 5, 6, 7, 8], "r2SCAN_relaxations_in_the_small_cell": 803, "r2SCAN_relaxations_in_the_main_cell": 82, "HSE06_relaxations": 39}, "host_crystal": {"lattice": "relaxed in r²SCAN", "primitive_cell_Å": ["-2.6840 1.5496 4.3700", "-2.6840 -1.5496 -4.3700", "0.0000 -3.0992 4.3700"], "atoms_Å": ["La -2.6840 -1.5496 -1.0925", "La -2.6840 -1.5496 5.4625", "Al 0.0000 0.0000 0.0000", "Al -2.6840 -1.5496 2.1850", "O -2.8458 0.0000 3.2775", "O -2.5221 -3.0992 1.0925", "O -3.9450 -2.4646 3.2775", "O -1.4229 -0.6346 1.0925", "O -1.2610 -2.1842 3.2775", "O -4.1069 -0.9150 1.0925"], "static_permittivity_in_r2SCAN_xx_yy_zz": [25.7, 25.7, 28.8], "supercells": {"small": {"atoms": 80, "nearest_image_Å": 10.7}, "main": {"atoms": 160, "nearest_image_Å": 13.1, "matrix": [[-1, 1, -1], [-1, 1, 3], [3, 1, -1]], "k_point": [0.23, -0.23, -0.25]}, "large": {"atoms": 330, "nearest_image_Å": 16.1}}}, "notes_on_the_results": {"notes_with_values_in_HSE06_unless_they_name_another_method": ["Mg_Al–N_O(+1) was, in r²SCAN, 0.14 eV lower with its parts further apart, which isn't counted.", "Mg_Al–N_O(+1) was, in HSE06, 0.16 eV lower with its parts further apart, which isn't counted.", "Mg_Al–N_O(0) was, in r²SCAN, 0.14 eV lower with its parts further apart, which isn't counted.", "Mg_Al–N_O(0) was, in HSE06, 0.29 eV lower with its parts further apart, which isn't counted.", "Mg_Al–N_O(0) has another spin within 0.1 eV, so its spin is undecided.", "N_O(+4) was, in HSE06, 0.27 eV lower in a cell that had distorted as a whole, which isn't counted.", "N_O(+2) has more of the host's atoms off their sites than at -1, so its further carriers may be held by the rearranged host as much as by the defect."]}, "run_times": ["search of many r²SCAN relaxations, four at a time, in the small cell, 16 runs (80 atoms): 525 to 3,545 s each on 16 vCPUs (AMD EPYC, Intel Xeon).", "r²SCAN relaxation, in the main cell, 87 runs: 46 to 506 s each on 8 vCPUs (AMD EPYC, Intel Xeon).", "HSE06 band edges, in the primitive cell (10 atoms): 12 s on 32 vCPUs (AMD EPYC).", "r²SCAN band edges, in the primitive cell, 2 runs (10 atoms): 6 to 11 s each on 32 vCPUs (AMD EPYC).", "HSE06 relaxation, in the main cell, 35 runs: 6 to 27 s each on one H100.", "r²SCAN relaxation, in the large cell, 7 runs: 5 to 16 s each on one H100.", "PBE0 relaxation, in the main cell, 7 runs: 6 to 11 s each on one H100.", "PBE0 band edges, in the primitive cell (10 atoms): 12 s on 32 vCPUs (AMD EPYC).", "HSE06 relaxation, in the main cell, 5 runs: 608 to 1,982 s each on 16 vCPUs (Intel Xeon).", "HSE06 band edges, in the primitive cell (10 atoms): 35 s on 16 vCPUs (Intel Xeon).", "PBE0 band edges, in the primitive cell (10 atoms): 26 s on 16 vCPUs (Intel Xeon)."]}